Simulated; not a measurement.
{"material": "amorphous Al₀.₅Hf₀.₅O₁.₅N₀.₁₇ on Si", "family": "amorphous insulators on silicon, germanium and other cubic channels", "design": {"channel": "Si", "host": "Hf", "guest": "Al", "share": 0.5, "nitrogen": 0.1}, "what": "one cell of amorphous Al₀.₅Hf₀.₅O₁.₅N₀.₁₇", "formula": "Al21Hf21N7O63", "method": "Quenched from the melt with the learned potential PET-MAD, which also gave the vibrations, and relaxed with its cell in r²SCAN (our DFT code). The gap with vibrations is from one snapshot, so its difference from the gap at rest is noisy. A gap is at Γ. It passes over one filled level for every 20 anions, and up to as many empty ones that are spread over fewer than ten atoms. The optical permittivity is from r²SCAN in VASP.", "check_against_measurements": {"summary": "This method failed its check, against internal photoemission from one group on 12 channels and photoemission from seven groups on silicon. Between channels, a change in the insulator's conduction edge over the channel's valence edge was 0.68 eV off (root mean square), where 0.5 was allowed and predicting no change gives 0.70. A change of insulator was 0.69 eV off for electrons, against 0.64, and 0.87 for holes, against 0.92. Without silica, both were about twice as far off as predicting no change. Against internal photoemission, the conduction edges of insulators other than silica lay 0.5 eV too low on silicon, on average, and 0.5 eV too high on germanium. Barriers for holes were 0.7 eV too high on average, and Al₂O₃'s and HfO₂'s on silicon 0.9 to 2.3 eV too high. Nine of the alloy channels weren't compared, SiGe among them. The channel's gap, which the barrier for electrons subtracts, is unchecked, as are the density, the permittivity and the bonds.", "properties": {}}, "caveats": ["By our own rule, a cell is partly crystallised if its cations' strongest Bragg peak is over half a perfect crystal's. Glassy ones have 0.15 to 0.4 of it, and some lie between.", "The hybrid's gaps of these glasses can miss those of real films by about 2 eV either way. Silica's is 9.9 eV against a measured 8.9 (Afanas'ev and Stesmans, 2000)."], "quench_ps": 14.1, "partly_crystallised": false, "density_g_cm3": 6.513, "optical_permittivity_zz": 3.642, "gap_ev": {"r2scan": 4.108, "hse06": 5.085, "dielectric_dependent_pbe0": 6.053, "dielectric_dependent_pbe0_with_vibrations": 5.919}, "cations": {"Al": {"anions_around": 4.286, "median_bond_angstrom": 1.786}, "Hf": {"anions_around": 6.381, "median_bond_angstrom": 2.137}}, "largest_force_left_ev_angstrom": 0.027, "structure_from_learned_potential": {"lattice_angstrom": [[11.139, 0.0, 0.0], [0.0, 11.139, 0.0], [0.0, 0.0, 11.139]], "sites_fractional": [["O", 0.9026, 0.6592, 0.8924], ["O", 0.8752, 0.0903, 0.836], ["O", 0.0023, 0.7317, 0.4313], ["Al", 0.9918, 0.3342, 0.1484], ["O", 0.9295, 0.4859, 0.4791], ["Hf", 0.0644, 0.7143, 0.7795], ["Hf", 0.2582, 0.4902, 0.8128], ["O", 0.7825, 0.9396, 0.0017], ["Hf", 0.9426, 0.427, 0.9021], ["O", 0.234, 0.3119, 0.7878], ["O", 0.4841, 0.8187, 0.7299], ["O", 0.931, 0.6939, 0.6659], ["N", 0.1028, 0.0596, 0.983], ["O", 0.5387, 0.5056, 0.9906], ["O", 0.443, 0.0405, 0.7097], ["Hf", 0.4066, 0.8579, 0.1563], ["Al", 0.1392, 0.9014, 0.9476], ["Hf", 0.4163, 0.4606, 0.1149], ["O", 0.3079, 0.9155, 0.5484], ["Hf", 0.8295, 0.2203, 0.7021], ["O", 0.2742, 0.5042, 0.0017], ["Al", 0.7957, 0.7013, 0.7679], ["Al", 0.8636, 0.7541, 0.5206], ["Al", 0.5166, 0.6513, 0.9188], ["O", 0.9742, 0.8237, 0.1148], ["O", 0.6929, 0.5038, 0.408], ["O", 0.5858, 0.0842, 0.3481], ["O", 0.7597, 0.7278, 0.1251], ["Al", 0.4543, 0.9163, 0.6057], ["O", 0.1455, 0.7299, 0.9646], ["N", 0.0979, 0.3902, 0.3277], ["O", 0.2449, 0.899, 0.8119], ["Al", 0.831, 0.8754, 0.1364], ["O", 0.6942, 0.0902, 0.6691], ["N", 0.9708, 0.1619, 0.5935], ["O", 0.461, 0.2572, 0.7149], ["Hf", 0.6599, 0.4359, 0.8536], ["O", 0.7788, 0.9709, 0.2505], ["Al", 0.4736, 0.3834, 0.6211], ["N", 0.728, 0.6768, 0.6042], ["O", 0.4786, 0.7917, 0.9804], ["Al", 0.5706, 0.4199, 0.3637], ["O", 0.2063, 0.1125, 0.6848], ["O", 0.0062, 0.8747, 0.8526], ["O", 0.0089, 0.4771, 0.0662], ["Hf", 0.3815, 0.6483, 0.3365], ["Al", 0.9458, 0.0375, 0.4872], ["Al", 0.7198, 0.9394, 0.6291], ["Al", 0.2114, 0.6378, 0.0747], ["N", 0.4395, 0.6629, 0.5125], ["O", 0.7825, 0.4664, 0.9722], ["O", 0.3554, 0.0426, 0.2076], ["Hf", 0.4174, 0.9292, 0.8711], ["O", 0.3561, 0.6685, 0.1396], ["Al", 0.2277, 0.3281, 0.2312], ["Hf", 0.5556, 0.6544, 0.6579], ["O", 0.7676, 0.8635, 0.7633], ["O", 0.3511, 0.1163, 0.9087], ["O", 0.7873, 0.308, 0.5402], ["O", 0.7534, 0.7636, 0.3824], ["O", 0.0829, 0.523, 0.8263], ["O", 0.8478, 0.9181, 0.5364], ["O", 0.2143, 0.5935, 0.4492], ["O", 0.8746, 0.1345, 0.3866], ["Hf", 0.2549, 0.1186, 0.0607], ["Al", 0.3282, 0.1816, 0.7663], ["O", 0.1066, 0.6373, 0.1926], ["O", 0.4222, 0.589, 0.8061], ["O", 0.2191, 0.6487, 0.7074], ["O", 0.5982, 0.2958, 0.2756], ["O", 0.9326, 0.2727, 0.0128], ["Hf", 0.7707, 0.4905, 0.5764], ["O", 0.7005, 0.1551, 0.0982], ["Al", 0.8629, 0.9387, 0.8654], ["O", 0.6543, 0.6457, 0.836], ["Hf", 0.6353, 0.9098, 0.3386], ["O", 0.5308, 0.766, 0.285], ["O", 0.4589, 0.3679, 0.4627], ["Hf", 0.1541, 0.84, 0.4439], ["O", 0.8275, 0.4237, 0.7461], ["O", 0.293, 0.8071, 0.3155], ["O", 0.0001, 0.2719, 0.8015], ["Hf", 0.9363, 0.654, 0.0814], ["Hf", 0.247, 0.3943, 0.4555], ["O", 0.6701, 0.2594, 0.8238], ["N", 0.3719, 0.2843, 0.1359], ["Al", 0.1004, 0.2332, 0.68], ["O", 0.8766, 0.3098, 0.2579], ["Hf", 0.441, 0.1833, 0.2808], ["O", 0.5651, 0.9448, 0.1463], ["O", 0.2913, 0.9214, 0.03], ["O", 0.5728, 0.035, 0.8971], ["O", 0.1028, 0.8486, 0.6219], ["O", 0.5938, 0.9111, 0.5285], ["Al", 0.5744, 0.1395, 0.7682], ["Al", 0.6511, 0.0249, 0.0334], ["Hf", 0.0316, 0.5676, 0.3454], ["Al", 0.9895, 0.157, 0.9253], ["O", 0.314, 0.4724, 0.2769], ["Al", 0.3024, 0.6159, 0.5835], ["O", 0.3258, 0.458, 0.6249], ["Hf", 0.7438, 0.1774, 0.2627], ["O", 0.1177, 0.3358, 0.5596], ["O", 0.1332, 0.2502, 0.1355], ["O", 0.5312, 0.5347, 0.2547], ["Hf", 0.9527, 0.2989, 0.4441], ["Al", 0.2074, 0.9548, 0.6699], ["O", 0.0737, 0.9841, 0.412], ["N", 0.6, 0.4706, 0.6654], ["Hf", 0.7043, 0.6363, 0.273], ["O", 0.2898, 0.2421, 0.3622], ["O", 0.8775, 0.5799, 0.2474]]}, "structure_after_r2scan": {"lattice_angstrom": [[11.005, 0.021, 0.201], [0.021, 11.211, 0.184], [0.201, 0.184, 11.21]], "sites_fractional": [["O", 0.9021, 0.6588, 0.8938], ["O", 0.8722, 0.0925, 0.8333], ["O", 0.0131, 0.7329, 0.434], ["Al", 0.9907, 0.3358, 0.1393], ["O", 0.9307, 0.4848, 0.4776], ["Hf", 0.0696, 0.7254, 0.7781], ["Hf", 0.2601, 0.497, 0.824], ["O", 0.7809, 0.9431, 0.9997], ["Hf", 0.9427, 0.4283, 0.8936], ["O", 0.2498, 0.3237, 0.8331], ["O", 0.4839, 0.8163, 0.7293], ["O", 0.9369, 0.7039, 0.6677], ["N", 0.0921, 0.0594, 0.989], ["O", 0.5405, 0.507, 0.9897], ["O", 0.4445, 0.035, 0.7118], ["Hf", 0.4028, 0.8579, 0.1581], ["Al", 0.1099, 0.8943, 0.9774], ["Hf", 0.4205, 0.4581, 0.1186], ["O", 0.3108, 0.9258, 0.5496], ["Hf", 0.8206, 0.2214, 0.701], ["O", 0.2791, 0.5096, 0.0104], ["Al", 0.7986, 0.7017, 0.7668], ["Al", 0.8687, 0.7545, 0.5201], ["Al", 0.5183, 0.6533, 0.9179], ["O", 0.9914, 0.8387, 0.0975], ["O", 0.6934, 0.5032, 0.4084], ["O", 0.5867, 0.0783, 0.343], ["O", 0.7784, 0.7344, 0.1274], ["Al", 0.456, 0.9188, 0.6078], ["O", 0.1371, 0.7199, 0.9669], ["N", 0.1009, 0.3902, 0.3304], ["O", 0.2409, 0.8948, 0.8134], ["Al", 0.8422, 0.8824, 0.1293], ["O", 0.6921, 0.0889, 0.6675], ["N", 0.9626, 0.154, 0.5846], ["O", 0.4552, 0.2516, 0.7127], ["Hf", 0.6556, 0.4337, 0.852], ["O", 0.7851, 0.9716, 0.2438], ["Al", 0.4694, 0.3842, 0.6256], ["N", 0.734, 0.6735, 0.6043], ["O", 0.4769, 0.7908, 0.9795], ["Al", 0.5725, 0.4185, 0.364], ["O", 0.2062, 0.1212, 0.6964], ["O", 0.001, 0.8772, 0.8568], ["O", 0.0059, 0.4788, 0.0587], ["Hf", 0.388, 0.6447, 0.3383], ["Al", 0.9438, 0.0358, 0.4781], ["Al", 0.7193, 0.9404, 0.6264], ["Al", 0.2201, 0.6415, 0.0765], ["N", 0.4416, 0.6586, 0.5123], ["O", 0.7788, 0.4545, 0.9661], ["O", 0.3495, 0.039, 0.2053], ["Hf", 0.4095, 0.925, 0.8706], ["O", 0.3587, 0.6709, 0.1459], ["Al", 0.2274, 0.3244, 0.2337], ["Hf", 0.5532, 0.6568, 0.6565], ["O", 0.7656, 0.8641, 0.7607], ["O", 0.346, 0.1078, 0.9128], ["O", 0.7849, 0.3083, 0.5408], ["O", 0.7599, 0.762, 0.3809], ["O", 0.0832, 0.5288, 0.8199], ["O", 0.8477, 0.9162, 0.5306], ["O", 0.2188, 0.5834, 0.4497], ["O", 0.8687, 0.1343, 0.3825], ["Hf", 0.2433, 0.1137, 0.0635], ["Al", 0.3188, 0.1934, 0.7828], ["O", 0.1088, 0.6388, 0.1904], ["O", 0.4248, 0.5923, 0.8089], ["O", 0.2251, 0.6612, 0.7032], ["O", 0.5979, 0.294, 0.2808], ["O", 0.9373, 0.275, 0.0067], ["Hf", 0.7685, 0.4909, 0.5751], ["O", 0.6887, 0.1554, 0.0968], ["Al", 0.8563, 0.9405, 0.8595], ["O", 0.6568, 0.6426, 0.8328], ["Hf", 0.6391, 0.906, 0.3355], ["O", 0.5379, 0.762, 0.2859], ["O", 0.4563, 0.3765, 0.4687], ["Hf", 0.1593, 0.8493, 0.4497], ["O", 0.8259, 0.4222, 0.7426], ["O", 0.2973, 0.8056, 0.3215], ["O", 0.0009, 0.2701, 0.791], ["Hf", 0.9506, 0.656, 0.0767], ["Hf", 0.2524, 0.3899, 0.4566], ["O", 0.6626, 0.257, 0.8174], ["N", 0.3738, 0.2831, 0.1342], ["Al", 0.0846, 0.2176, 0.6642], ["O", 0.8763, 0.3112, 0.2529], ["Hf", 0.4411, 0.1758, 0.271], ["O", 0.5642, 0.9423, 0.1476], ["O", 0.2755, 0.9119, 0.0401], ["O", 0.5684, 0.0329, 0.8982], ["O", 0.1001, 0.8668, 0.6239], ["O", 0.5968, 0.9098, 0.5271], ["Al", 0.5675, 0.1351, 0.7673], ["Al", 0.6462, 0.0257, 0.0315], ["Hf", 0.0382, 0.5681, 0.348], ["Al", 0.9858, 0.1578, 0.9195], ["O", 0.3188, 0.4675, 0.2786], ["Al", 0.3004, 0.6079, 0.5826], ["O", 0.3188, 0.4543, 0.6342], ["Hf", 0.7426, 0.1761, 0.2566], ["O", 0.1176, 0.329, 0.5582], ["O", 0.1313, 0.25, 0.1404], ["O", 0.5376, 0.5338, 0.2531], ["Hf", 0.9488, 0.2978, 0.4366], ["Al", 0.2103, 0.9625, 0.6757], ["O", 0.0768, 0.988, 0.4018], ["N", 0.5957, 0.4715, 0.6667], ["Hf", 0.7112, 0.6376, 0.2745], ["O", 0.2961, 0.2386, 0.3628], ["O", 0.8862, 0.5801, 0.2474]]}, "run_times": ["r²SCAN and HSE06 on the channel's crystal in our DFT code (8 atoms): 26 s on 16 vCPUs (Intel Xeon).", "melt, quench and vibrations of the glass with PET-MAD, 6 runs (112 atoms): 1,191 to 1,265 s each on 4 vCPUs (Intel Xeon).", "r²SCAN relaxation of the glass in our DFT code, 6 runs (112 atoms): 150 to 450 s each on 16 vCPUs (AMD EPYC).", "levels of the glass in our DFT code, once with HSE06 and twice with dielectric-dependent PBE0, 6 runs (112 atoms): 351 to 1,227 s each on 16 vCPUs (AMD EPYC, Intel Xeon).", "melt and quench of the insulator on the channel with PET-MAD, 10 runs (226 atoms): 551 to 1,450 s each on 16 vCPUs (AMD EPYC, Intel Xeon).", "r²SCAN relaxation of the stack in our DFT code, 10 runs (226 atoms): 124 to 373 s each on 16 vCPUs (AMD EPYC, Intel Xeon)."]}